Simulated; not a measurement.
{"formula": "CaZnF5", "space_group": "C2/c", "property": "band gap", "method": {"name": "HSE06, without phonons or spin–orbit coupling", "program": "dft", "known_error": "We have no test on such magnets, and in our tests on 44 magnetic insulators of 3d metals HSE06 missed the measured gap by 0.7 eV on average."}, "notes": ["The least direct gap is taken within one spin.", "HSE06's band edges were sought on its k-mesh, at points where the ground state's bands lie at or near their edges, and where its own levels pointed to a narrower gap. So a place that symmetry doesn't fix is usually taken from those bands, and is only rough.", "Coordinates of k are in the reciprocal axes of the conventional cell.", "The remaining notes are on the crystal's structure and ground state.", "Without a U, r²SCAN can turn an insulating oxide or halide with moments into a metal.", "r²SCAN can give a metal moments that are too large, or that the real one lacks, and can choose the wrong order."], "caution": "The crystal's structure or ground state is in some doubt; see the notes after the results.", "structure": {"cell": {"a": 8.982, "b": 6.369, "c": 7.718, "beta": 115.49}, "sites": [["Ca", "4e", 0, 0.4502, 0.25], ["Zn", "4a", 0, 0, 0], ["F", "4e", 0, 0.08, 0.25], ["F", "8f", 0.0077, 0.3019, 0.9714], ["F", "8f", 0.2267, 0.0138, 0.6157]], "relaxed_in": "r²SCAN", "starting_structure": "a calculated one from the Alexandria database"}, "values": {"band_gap_eV": 0.73, "gap_type": "indirect", "valence_top_at": "near k = (0, 0.5, 0)", "conduction_bottom_at": "zone-boundary point k = (1, 0, 0)", "least_direct_gap_eV": 1.09, "least_direct_gap_at": "zone-boundary point k = (1, 0, 0)", "sizes_of_the_largest_moments_within_atomic_spheres_μB": {"Zn": 0.34, "F": 0.2}}, "ground_state": {"method": "r²SCAN", "program": "dft", "energy_above_hull_meV_per_atom": 67, "band_gap_eV": 0.0, "magnetic_order": "ferromagnetic", "kind_of_order_is_decided_in_this_method": false}, "notes_on_the_results": {"notes": ["Both edges belong to the minority spin.", "The structure was relaxed as a metal's, since r²SCAN leaves it no gap.", "The remaining notes are on the crystal's structure and ground state.", "The magnetic order is undecided, since the lowest states are too close to rank with confidence."]}, "run_times": {"this_property": ["HSE06 single point with band energies, 2 runs (14 atoms, 75 k-points, spin-polarised): 67 s (bands at 5 k-points) and 86 s (bands at 8 k-points) on 16 vCPUs (AMD EPYC)."]}}